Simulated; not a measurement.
{"formula": "LuBiO3", "space_group": "C2/c", "property": "surface energy and band edges", "of": {"face": "(1 1 -1)", "terminations": ["half a plane of Lu, with BiO2 at 0.82 Å beneath it as cut", "half a plane of Lu, with BiO2 at 0.82 Å beneath it as cut"]}, "method": {"name": "r²SCAN on a slab", "program": "dft"}, "notes": ["The cut leaves half of one plane on each side, and a face that ends in a whole plane can have very different values.", "The cut breaks 9.6 Lu–O (2.22 to 2.29 Å) and 6.4 Bi–O (2.17 to 2.19 Å) bonds per nm², for the two new faces together.", "The slab's two sides end in the same planes, but their atoms may lie differently, so its energy and stress are their means, and any pair of numbers has one for each.", "The slab is bare and stoichiometric. A learned potential (PET-OMat) chose its cut and starting positions, from which r²SCAN relaxed it, with its middle held.", "The values leave out spin–orbit coupling.", "The remaining notes are on the crystal's structure and ground state.", "With spin–orbit coupling a gap in r²SCAN is usually too narrow, so it needn't be nearer the real one than the gap without."], "caution": "Some of these results are doubtful; see the notes after them.", "structure": {"cell": {"a": 10.25, "b": 6.096, "c": 10.459, "beta": 108.45}, "sites": [["Lu", "4c", 0.25, 0.25, 0], ["Lu", "4e", 0, 0.2497, 0.25], ["Bi", "8f", 0.1362, 0.1689, 0.6347], ["O", "8f", 0.0774, 0.1713, 0.0792], ["O", "8f", 0.1489, 0.0356, 0.8274], ["O", "8f", 0.1673, 0.4593, 0.368]], "relaxed_in": "r²SCAN", "starting_structure": "a calculated one from the Alexandria database", "slab": {"atoms": 60, "thickness_A": 14.8, "surface_cell": {"a": 5.96, "b": 10.54, "gamma": 90.0}}}, "values": {"mean_surface_energy_J_per_m2": null, "ionisation_energy_eV": null, "electron_affinity_eV": null}, "ground_state": {"method": "r²SCAN", "program": "dft", "energy_above_hull_meV_per_atom": 31, "magnetic_order": "none"}, "notes_on_the_results": {"notes": ["More than 3.5 Å below the face, neighbouring atoms move 0.7 Å against each other as the slab relaxes, so it may no longer be a piece of this crystal. So its figures are unreliable, and none is given as a value.", "The remaining notes are on the crystal's structure and ground state.", "The crystal's relaxation began in space group Cc with 20 atoms in the primitive cell, and ended within 0.03 Å of the higher symmetry of space group C2/c.", "Without spin–orbit coupling, a wide gap in r²SCAN of an oxide of Bi is typically within about 10% of the measured edge of absorption."], "on_the_method": {"known_error": "None applies, since it gives no value."}}, "run_times": {"this_property": ["The learned potential PET-OMat, first guess at the structure, which DFT may not use (20 atoms): 17 s on 4 vCPUs (AMD EPYC).", "The learned potential PET-OMat, screening and relaxations of candidate slabs, 3 runs (at most 128 atoms): from 4.6 min (1 face) to 13 min (16 faces) on 16 vCPUs, summing to 25 min.", "r²SCAN relaxation in a fixed cell, 8 runs (cell with vacuum): from 45 s (60 atoms, 6 k-points, 8 steps) to 3.4 min (100 atoms, 6 k-points, 7 steps) on 16 vCPUs, summing to 16 min.", "r²SCAN single point, 17 runs: from 11 s (60 atoms, 3 k-points, cell with vacuum) to 12 min (80 atoms, 54 k-points, cell with vacuum) on 16 vCPUs, summing to 34 min.", "r²SCAN single point, 3 runs (20 atoms): from 38 s (40 k-points) to 48 s (48 k-points) on 4 vCPUs (Intel Xeon), summing to 2.1 min.", "r²SCAN single point with band energies, 3 runs (100 atoms, 8 k-points, bands at 22 k-points, cell with vacuum): 2.5 to 7.3 min each on 16 vCPUs, summing to 15 min.", "r²SCAN single point with band energies, 2 runs (20 atoms, bands at 1 k-point): 16 s (18 k-points) and 19 s (24 k-points) on 4 vCPUs (Intel Xeon).", "HSE06 single point with band energies (20 atoms, 18 k-points, bands at 4 k-points): 20 s on 16 vCPUs (AMD EPYC).", "HSE06 single point, 3 runs (60 atoms, cell with vacuum): from 75 s (3 k-points) to 5.7 min (6 k-points) on 16 vCPUs, summing to 11 min.", "Together these used 27 vCPU-hours.", "These runs were for 6 cuts of its faces together."]}}